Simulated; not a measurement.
{"formula": "Ca4NiO6", "space_group": "R-3c", "property": "doping limits", "method": {"name": "r²SCAN supercells of the charged native defects, at one k-point, corrected for their size, and set against HSE06's band edges", "program": "VASP 6.6.1, with our DFT code for the band edges and the permittivity, and pydefect 0.10.1 for the correction", "known_error": "Where two crystals' limits differed by 0.75 eV or more, the one with the lower value had reached the higher measured carrier density in 26 of 26 p-type pairs, mostly against three oxides, and 36 of 47 n-type ones, and in wide gaps the limits can be too hopeful by 0.7 eV or more."}, "notes": ["A limit is the Fermi level at which the first of these native defects costs nothing, and says nothing of whether a dopant dissolves or is shallow.", "The remaining notes are on the crystal's structure and ground state.", "The gap in r²SCAN is typically 20 to 30% too narrow, by our tests."], "caution": "Some of these results are doubtful; see the notes after them.", "structure": {"cell": {"a": 9.093, "c": 11.075}, "sites": [["Ca", "6a", 0, 0, 0.25], ["Ca", "18e", 0.3714, 0, 0.25], ["Ni", "6b", 0, 0, 0], ["O", "36f", 0.0296, 0.1846, 0.4006]], "relaxed_in": "r²SCAN", "starting_structure": "a guess, made by putting other elements into another crystal's structure, and relaxing or resizing it with learned potentials"}, "values": {"host_band_gap_eV": 3.04, "p_type_limit_above_valence_band_eV": 1.14, "n_type_limit_below_conduction_band_eV": 0.42, "growth_for_these_limits": "the one that needs the least gas", "are_only_lower_bounds": true}, "ground_state": {"method": "r²SCAN", "program": "our DFT code", "energy_above_hull_meV_per_atom": 0, "magnetic_order": "none"}, "notes_on_the_results": {"notes": ["The limits are from vacancies of Ca, Ni and O; interstitial Ca, Ni and O; the antisites O on Ca, O on Ni, Ca on O, Ni on O, Ni on Ca and Ca on Ni. Net charges are in brackets, with any spin. With its electrons paired, each is taken at its usual charges, or, if it has none, at growing charges of both signs, up to one that is too great for it, and beyond 4 only as far as its ions' full charges lead. Unpaired electrons are tried where one of those states has a level for them. A listed state needn't be the defect's stable one anywhere in the gap, and at a high charge may include carriers that the host traps beside it. High spins are tried on an added Ni atom, but seldom on those around a defect. The supercell has 88 atoms, and its images lie 11.1 Å apart. There, at one mean-value k-point, away from Γ, VASP relaxed 97 defect structures with PBEsol, and then, with r²SCAN, each defect's best at each charge that it held. A relaxation stops, often at its first step in the second functional, once it is predicted to gain under 4 meV more in the first or 8 meV in the second, and that gain is counted. One that runs out of steps may have up to 50 meV left. The size correction (after Kumagai and Oba) uses a static permittivity of 15.2 to 16.2 by axis.", "Aligned by the mean electrostatic potential, HSE06's valence-band top lies 0.81 eV below r²SCAN's, and its conduction-band bottom 0.51 eV above r²SCAN's, whose gap is 1.72 eV with the supercell's settings. In compounds of Ni, HSE06's gap may err either way, and the limits with it, which we haven't checked. The chemical potentials are bounded by the crystal's competing phases, calculated in our DFT code with r²SCAN at 0 K, and by O₂ at 1000 K and 1 bar, with free energies from CODATA and the NIST-JANAF tables. Any lower form of its own formula is ignored.", "p-type limit: 1.14 eV, counted from the valence-band top into the gap. With the Fermi level there, Ni on Ca (+, spin 3/2) costs nothing. This is with chemical potentials, counted from the elements at 0 K, of −5.68 eV for Ca, −1.78 eV for Ni and −0.75 eV for O, in equilibrium with solid CaO from the Materials Project and solid Ca₃Ni₂O₆ (structure by analogy). By these energies the crystal can't form from O₂ at 1000 K and 1 bar (−1.10 eV for O), so the growth that needs the least of that gas is taken, whether or not it is the best. For p-type doping it is usually the worst. The limit depends on how stable solid Ca₃Ni₂O₆ really is, for which only a predicted structure was used.", "In that growth, with the Fermi level at the valence-band top, the formation energies, in the order in which the donors would pin it, are −1.14 eV for Ni on Ca (+, spin 3/2), −2.04 eV for Ni on Ca (2+), −0.81 eV for the O vacancy (2+), 0.09 eV for the O vacancy (+, spin 1/2), 0.81 eV for interstitial Ni (2+), 3.03 eV for Ca on O (4+), 2.71 eV for Ca on O (3+, spin 1/2), 1.99 eV for Ni on O (2+, spin 1), 2.40 eV for interstitial Ca (2+), 3.74 eV for Ca on O (2+, spin 1), 2.36 eV for interstitial Ni (+, spin 1/2), 3.38 eV for Ni on O (+, spin 1/2), 3.79 eV for O on Ca (+, spin 1/2) and 5.10 eV for O on Ni (+, spin 3/2). Where a defect costs more at a greater charge, by these energies it never takes that charge with the Fermi level in the gap. Ni on Ca (+, spin 3/2) has 6 O at 1.98 to 2.12 Å and 2 Ni at 2.68 Å, where Ca had 6 O at 2.28 Å and 2 Ni at 2.77 Å.", "n-type limit: 0.42 eV, counted from the conduction-band bottom into the gap. With the Fermi level there, the Ca vacancy (2−) costs nothing. This is in the same growth. The limit depends on how stable solid Ca₃Ni₂O₆ really is, for which only a predicted structure was used.", "In that growth, with the Fermi level at the conduction-band bottom, the formation energies, in the order in which the acceptors would pin it, are −0.84 eV for the Ca vacancy (2−), 0.32 eV for the Ni vacancy (4−), 1.30 eV for the Ni vacancy (3−, spin 1/2), 0.90 eV for O on Ca (2−), 2.16 eV for O on Ni (4−), 1.41 eV for Ca on Ni (2−), 0.85 eV for the Ca vacancy (−, spin 1/2), 2.71 eV for O on Ni (3−, spin 1/2), 1.93 eV for interstitial O (2−), 1.24 eV for interstitial O (−, spin 1/2), 3.89 eV for O on Ni (2−), 2.07 eV for O on Ca (−, spin 1/2), 3.86 eV for Ca on Ni (−, spin 1/2), 5.08 eV for Ni on O (−, spin 3/2) and 5.29 eV for O on Ni (−, spin 1/2). Where a defect costs more at a greater charge, by these energies it never takes that charge with the Fermi level in the gap. Around the Ca vacancy (2−), its 6 nearest O (at first 2.28 Å away) move about 0.05 Å outwards, and its 2 nearest Ni (at first 2.77 Å away) move by under 0.05 Å on average.", "Interstitial Ni (4+), interstitial Ni (3+), O on Ca (2+), O on Ni (2+), Ni on O (4+) and Ni on O (3+) are left out, since each doesn't hold that charge here, and takes electrons from the valence band or from distant atoms. O on Ca (4−), O on Ca (3−), O on Ni (6−), O on Ni (5−), Ca on O (2−), Ca on O (−) and Ni on O (2−) are left out, since each doesn't hold that charge here, and gives electrons to the conduction band or to distant atoms. Ca on O (+) is left out, since it gave no energy, so a limit may in truth lie deeper in the gap. Whether a defect holds a charge was tested only in PBEsol or r²SCAN, so a state that is left out might be held with the Fermi level between r²SCAN's band edge and HSE06's. The n-type limit lies beyond r²SCAN's own band edge, so such a state could pin the Fermi level sooner. One of the runs for O on Ni (4−) gave no usable energy, so a cheaper form may have been missed. A hole or an electron in a wide orbital that is made of a band's own states is taken to move with that band's edge from r²SCAN to HSE06. The formation energies above include that change, which is 0.81 eV for O on Ca (+, spin 1/2) and 0.81 eV for Ca on Ni (−, spin 1/2).", "A self-trapped electron in the perfect crystal, which isn't counted here, costs nothing with the Fermi level 0.56 eV below the conduction-band bottom, so by this method it pins the Fermi level there first."]}, "run_times": {"this_property": ["Our DFT code, r²SCAN single point (22 atoms, 32 k-points): 10 s on 4 vCPUs (Intel Xeon).", "Our DFT code, HSE06 single point (22 atoms, 32 k-points): 48 s on 16 vCPUs (Intel Xeon).", "Our DFT code, r²SCAN single point with band energies (22 atoms, 108 k-points, bands at 4 k-points): 24 s on 4 vCPUs (Intel Xeon).", "Our DFT code, r²SCAN DFPT Γ-point phonons, permittivity and Born charges with their ground state (22 atoms, 54 k-points, further k-points of its own for the field's response): 97 s on 16 vCPUs (Intel Xeon).", "pydefect, finite-size charge corrections, 135 runs: 1 to 4 s each on 4 vCPUs, summing to 5.3 min.", "Its runs, timed or not, include those on the perfect crystal, and any on an element, but not those behind its hull of competing phases."]}}